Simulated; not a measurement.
{"formula": "PtCuAu2", "space_group": "R3m", "property": "plasma frequency and Fermi velocity", "method": {"name": "r²SCAN", "program": "The DFT code and BoltzTraP2 26.3.1", "known_error": "In our tests on 28 metals, its plasma frequencies missed the measured ones by 13% in the median and were mostly too high, most of all in the magnets Fe and FeSn, at 1.7 and 2.6 times the measured."}, "notes": ["BoltzTraP2 interpolated the bands from 338 irreducible k-points. The sums over the Fermi surface are at 300 K, without spin–orbit coupling. The plasma frequency is Drude's, unscreened. All electrons are taken to have one mean free path λ, which isn't calculated. Correlations that make electrons heavier are left out."], "values": {"plasma_frequency_eV": 7.16, "rms_fermi_velocity_1e5_m_per_s": 9.22, "resistivity_times_mean_free_path_1e-16_ohm_m2": 9.04, "lowest_plasma_frequency_eV": 6.26, "highest_plasma_frequency_eV": 7.58, "resistivity_times_mean_free_path_along_best_axis_1e-16_ohm_m2": 7.89, "resistivity_times_mean_free_path_along_worst_axis_1e-16_ohm_m2": 12.8}, "structure": {"cell": {"a": 2.813, "c": 27.293}, "sites": [["Pt", "3a", 0, 0, 0], ["Cu", "3a", 0, 0, 0.2587], ["Au", "3a", 0, 0, 0.5142], ["Au", "3a", 0, 0, 0.7554]], "relaxed_in": "r²SCAN", "starting_structure": "a calculated one from the Alexandria database"}, "ground_state": {"method": "r²SCAN", "program": "dft", "energy_above_hull_meV_per_atom": 51, "magnetic_order": "none"}, "notes_on_the_results": {"notes": ["The plasma frequency is 7.58 eV in the ab plane and 6.26 along c, with a root mean square of 7.16. On their own k-mesh, these sums have 0.36 states per eV and atom at the Fermi level.", "The resistivity times λ is 7.89 × 10⁻¹⁶ Ω m² in the ab plane and 12.8 along c, with a harmonic mean of 9.04."]}, "run_times": {"this_property": ["r²SCAN single point with band energies, 3 runs (4 atoms, 784 k-points): from 18 s (bands at 140 k-points) to 47 s (bands at 320 k-points) on 4 vCPUs (Intel Xeon), summing to 95 s.", "BoltzTraP2, band interpolation and Boltzmann transport, 2 runs (4 atoms, 5 bands): 8 s (140 irreducible k-points) and 8 s (338 irreducible k-points) on 4 vCPUs (AMD EPYC).", "Together these used 7.4 vCPU-minutes."]}}